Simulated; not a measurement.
{"formula": "Ho3In5", "space_group": "Cmcm", "property": "orbital make-up of the electronic states", "method": {"name": "r²SCAN, with Löwdin's projections of the states", "program": "our DFT code", "known_error": "In our tests on 61 crystals, our DFT code and VASP agreed within 0.05 eV on a centre and 1 point on a share nine times in ten, but another choice of orbitals often changes a share by 10 to 60% of itself, and typically moves a centre by 0.1 eV, or by 0.3 for an early metal's d and 0.7 for a metal's p."}, "notes": ["Our DFT code projects the states on free atoms' orbitals, made orthogonal by Löwdin's method, and our own script averages over energy, so counts and shares are approximate.", "A shell's centre is the mean energy of the middle 80% of its filled states, over all its element's atoms, and its marks are the means around their 10% and 90% points. Its count includes its share of the bonds, so a formally empty shell has one too.", "Energies are from the Fermi level, and states are counted down to −17 eV. A shell may have gaps between its marks, so its centre is a mean and needn't be a level. Weight in a distant band can pull a mark far out, and the centre too.", "Densities of states are of both spins, and are converged to about 5%, except beside narrow peaks and in dips. Those at the Fermi level are averaged over about 0.1 eV, so beside a steep edge they take in its tail.", "The rest of the states lies in shells that aren't named, such as most elements' outer s, or in no orbital, as between the atoms. Most metals' empty p shells aren't projected on, so their neighbours' counts and shares take in part of that weight.", "The d shell of Ho is wide enough to take in part of the neighbours' states, so its weight in the filled states and at the Fermi level can be too high.", "These states are calculated without spin–orbit coupling, which would split In 5p.", "The remaining notes are on the crystal's structure and ground state.", "Ho is calculated as trivalent, with its 4f electrons held in the core, so their moment and levels are left out. Its PAW file is pslibrary's, regenerated with an added f projector that was set by agreement with VASP."], "structure": {"cell": {"a": 9.796, "b": 7.993, "c": 10.313}, "sites": [["Ho", "4c", 0, 0.122, 0.25], ["Ho", "8e", 0.2964, 0, 0], ["In", "4c", 0, 0.507, 0.25], ["In", "8f", 0, 0.1918, 0.545], ["In", "8g", 0.217, 0.792, 0.25]], "relaxed_in": "r²SCAN", "starting_structure": "a calculated one from the Materials Project"}, "values": {"filled_shells": {"Ho 5d": {"electrons_per_atom": 2.2, "centre_eV": -1.91, "lower_mark_eV": -5.7, "upper_mark_eV": -0.3}, "In 5s": {"electrons_per_atom": 1.1, "centre_eV": -5.64, "lower_mark_eV": -8.4, "upper_mark_eV": -2.3}, "In 5p": {"electrons_per_atom": 2.1, "centre_eV": -2.63, "lower_mark_eV": -6.7, "upper_mark_eV": -0.6}}, "states_at_the_fermi_level_per_eV_per_atom": 0.45, "mean_states_per_eV_per_atom_in_ranges_from_the_fermi_level": {"−1.5 to 0 eV": 0.61, "−0.3 to 0 eV": 0.51, "0 to 0.3 eV": 0.43, "0 to 1.5 eV": 0.43}, "shares_at_the_fermi_level_percent": {"Ho 5d": 57, "In 5p": 35, "In 5s": 4, "the rest": 4}, "states_at_the_fermi_level_per_eV_per_atom_of_its_element": {"Ho 5d": 0.68, "In 5s": 0.031, "In 5p": 0.25}}, "ground_state": {"method": "r²SCAN", "program": "our DFT code", "energy_above_hull_meV_per_atom": 0, "magnetic_order_without_4f_moments": "none"}, "notes_on_the_results": {"notes": ["Within 1.5 eV of the Fermi level the density of states, per eV and atom and averaged over about 0.1 eV, is highest (0.83) at −1.45 eV. It stays above half of that from −2.03 to +0.23 eV, which reaches beyond those 1.5 eV. Within 1.5 eV of the Fermi level it is lowest (0.29) at +1.15 eV."]}, "run_times": {"this_property": ["Our DFT code, r²SCAN single point with density of states (16 atoms, 144 k-points, 847-point k-mesh for the density of states): 41 s on 16 vCPUs (AMD EPYC)."]}}